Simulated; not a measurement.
{"formula": "La2Mg6Si3", "space_group": "P-62m", "property": "Bader charges", "method": {"name": "r²SCAN, with Bader's analysis of the density", "program": "our DFT code", "known_error": "In our tests on over 100 crystals, our DFT code's and VASP's mean charges of an element differed by 0.01 e in the median, and by about 0.3 e at most, in perchlorates, where our DFT code's match a calculation with all the electrons."}, "notes": ["A Bader charge is not an oxidation state: in a salt it's usually smaller, and in an alloy it also counts how the atoms share the space.", "Our own script averages the atoms' charges, and gives any maximum of the density on a bond between two like atoms of a non-metal or metalloid to those atoms.", "Electrons between the atoms, as in an electride, count as an atom's unless the density has a maximum there."], "caution": "Some of these results are doubtful; see the notes after them.", "structure": {"cell": {"a": 8.214, "c": 4.352}, "sites": [["La", "2c", "1/3", "2/3", 0], ["Mg", "3f", 0.2056, 0, 0], ["Mg", "3g", 0.7071, 0, 0.5], ["Si", "3g", 0.3862, 0, 0.5]], "relaxed_in": "r²SCAN", "starting_structure": "a calculated one from the Open Quantum Materials Database"}, "values": {"mean_charges_e": {"La": 1.4, "Mg": null, "Si": -2.87}, "mean_basin_volumes_Å3": {"La": 25.5, "Mg": 8.9, "Si": 42.5}, "electrons_outside_the_atoms_per_formula_unit": null}, "ground_state": {"method": "r²SCAN", "program": "our DFT code", "energy_above_hull_meV_per_atom": 23, "magnetic_order": "none"}, "notes_on_the_results": {"notes": ["The density has maxima away from the nuclei, whose 2.12 electrons per formula unit belong to no atom.", "Some are so faint that a small change of the density could remove them. Mg has +1.32 e with them and about +1.00 without, so its charge is not settled.", "The basins leave out 9% of the cell, where the density is under 0.001 electrons per bohr³ or belongs to no atom."]}, "run_times": {"this_property": ["Our DFT code, r²SCAN single point with Bader charges (11 atoms, 432 k-points): 36 s on 4 vCPUs (AMD EPYC)."]}}